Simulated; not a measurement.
{"formula": "Cs3AsS4", "space_group": "Pnma", "property": "point defect", "of": {"defect": "N on S's site", "site": ["S", "4c", 0.2129, 0.25, 0.746]}, "method": {"name": "HSE06 supercell at one k-point, with the atoms held where r²SCAN+rVV10 left them after a search in PBEsol, and corrected for its size", "program": "VASP 6.6.1, with our DFT code for the band gap and the permittivities, and pydefect 0.10.1 for the correction"}, "notes": ["Charges from +3 to −1 were calculated, in a supercell of 64 atoms whose images lie 13.7 Å apart. There, at one mean-value k-point, away from Γ, VASP relaxed 23 defect structures with PBEsol, and then, with r²SCAN+rVV10, the best at each charge that the defect held. A relaxation stops, often at its first step in the second functional, once it is predicted to gain under 4 meV more in the first or 8 meV in the second, and that gain is counted. One that runs out of steps may have up to 50 meV left. The size correction (after Kumagai and Oba) uses a static permittivity of 6.5 to 8.5 by axis. Of three sites it is on the one that is lowest at a charge of −1, by 0.21 and 0.34 eV in PBEsol. Its other charges were started only there, and on another site its levels may differ.", "The remaining notes are on the crystal's structure and ground state.", "The gap in r²SCAN+rVV10 is typically 20 to 30% too narrow, by our tests."], "caution": "Some of these results are doubtful; see the notes after them.", "values": {"host_band_gap_eV": 3.47, "stable_charges": [2, 1, 0, -1], "transition_levels": [{"charges": "+2/+1", "above_valence_band_eV": 0.27, "below_conduction_band_eV": 3.21}, {"charges": "+1/0", "above_valence_band_eV": 1.07, "below_conduction_band_eV": 2.4}, {"charges": "0/-1", "above_valence_band_eV": 2.22, "below_conduction_band_eV": 1.25}]}, "structure": {"cell": {"a": 9.691, "b": 11.579, "c": 9.68}, "sites": [["Cs", "4c", 0.1577, 0.25, 0.0938], ["Cs", "8d", 0.0373, 0.5391, 0.2956], ["As", "4c", 0.2255, 0.25, 0.522], ["S", "4c", 0.018, 0.25, 0.4343], ["S", "4c", 0.2129, 0.25, 0.746], ["S", "8d", 0.1682, 0.5948, 0.9551]], "relaxed_in": "r²SCAN+rVV10", "starting_structure": "a calculated one from the Alexandria database"}, "ground_state": {"method": "r²SCAN+rVV10", "program": "our DFT code", "energy_above_hull_meV_per_atom": 0, "magnetic_order": "none"}, "notes_on_the_results": {"notes": ["VASP then ran HSE06 on five of the defect's structures and on the perfect cell, with the atoms held. Those are the states that were stable in r²SCAN or might become so, and the hybrid hasn't tested any other charge. The valence-band top is the perfect cell's highest level, moved by r²SCAN's step from its k-point to the true top, and the gap of 3.5 eV is HSE06's by our DFT code.", "As the Fermi level rises through the gap, the defect's charge goes from +2 to +1, then 0, then −1. (+2/+1) lies 0.27 eV above the valence-band top and 3.21 eV below the conduction-band bottom. (+1/0) lies 1.07 eV above the valence-band top and 2.40 eV below the conduction-band bottom. (0/−1) lies 2.22 eV above the valence-band top and 1.25 eV below the conduction-band bottom.", "Counting from the valence-band top, the study from r²SCAN+rVV10's energies, in the same gap, has (+3/+2) at 0.01 eV; (+2/+1) at 0.24 eV; (+1/0) at 1.10 eV; (0/−1) at 2.06 eV.", "At a charge of −1, it has 1 As at 1.71 Å, where S had 1 As at 2.17 Å. At a charge of 0, with one unpaired electron and 91% of the atoms' spin on one N and one S, it has 1 S at 1.66 Å and 1 As at 1.93 Å, where S had 1 As at 2.17 Å, and lies 2.1 Å off the site, and one As atom has moved 1.0 Å away from the defect's site. At a charge of +1, with two unpaired electrons and 83% of the atoms' spin on one N and one S, it has 1 S at 1.59 Å and 1 As at 1.98 Å, where S had 1 As at 2.17 Å, and lies 2.5 Å off the site, and one S atom has moved 1.0 Å off its site. At a charge of +2, with one unpaired electron and 71% of the atoms' spin on one N and one S, it has 1 S at 1.54 Å and 1 As at 2.06 Å, where S had 1 As at 2.17 Å, and lies 3.1 Å off the site, and one S atom has moved 1.6 Å away from the defect's site, and two S have formed a bond of 2.50 Å.", "At a charge of +1, HSE06 leaves a force of 0.8 eV/Å, net of any in the perfect cell, on an atom, so that state might gain up to some tenths of an eV by relaxing.", "That near the valence-band top, and at so high a charge, (+2/+1) may not lie in the gap at all, given the error of the correction for the cell's size.", "Each charge's spin was chosen at a k-point that splits degenerate levels, and in PBEsol unless another came close there, so a higher one may be the true one. At a charge of 0, +1 and +2 it has moved so far that it is really an interstitial beside a vacancy. Only the nearest neighbours are listed, so longer bonds may be left out.", "In the study in r²SCAN, the last hole at a charge of +2 is bound hardly more deeply, if at all, than one that traps itself in the perfect crystal, which gains 0.51 eV with its self-interaction avoided. So it may belong or pass to the host, and that charge may not be stable. HSE06 often makes so wide a gap too narrow, by a few tenths of an eV or, in the widest, by over 2 eV, so levels may lie further from one edge or both than is given, and one just inside the true gap may be missed."], "on_the_method": {"known_error": "Only two deep acceptors' levels were checked, which were 0.06 and 0.13 eV deeper than measured."}}, "run_times": {"this_property": ["Our DFT code, r²SCAN single point (32 atoms, 8 k-points): 21 s on 4 vCPUs (Intel Xeon).", "Our DFT code, r²SCAN single point (32 atoms, 36 k-points): 8 s on 16 vCPUs (AMD EPYC).", "Our DFT code, r²SCAN single point with band energies, 3 runs (32 atoms): from 9 s (3×3×3 k-mesh, bands at 4 k-points) to 41 s (8 k-points, bands at 46 k-points) on 16 vCPUs, summing to 64 s.", "Our DFT code, HSE06 single point (32 atoms, 4 k-points): 92 s on 32 vCPUs (Intel Xeon).", "Our DFT code, r²SCAN DFPT Γ-point phonons, permittivity and Born charges with their ground state (32 atoms, 3×3×3 k-mesh, further k-points of its own for the field's response): 3.9 min on 16 vCPUs (Intel Xeon).", "pydefect, finite-size charge corrections, 29 runs: 1 to 4 s each on 4 vCPUs, summing to 69 s.", "Its runs, timed or not, include those on the perfect crystal, and the semilocal search for the defect's structures."]}}